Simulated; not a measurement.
{"formula": "Sr3Cu2Sn4", "space_group": "C2/m", "property": "orbital make-up of the electronic states", "method": {"name": "r²SCAN, with Löwdin's projections of the states", "program": "our DFT code", "known_error": "In our tests on 61 crystals, our DFT code and VASP agreed within 0.05 eV on a centre and 1 point on a share nine times in ten, but another choice of orbitals often changes a share by 10 to 60% of itself, and typically moves a centre by 0.1 eV, or by 0.3 for an early metal's d and 0.7 for a metal's p."}, "notes": ["Our DFT code projects the states on free atoms' orbitals, made orthogonal by Löwdin's method, and our own script averages over energy, so counts and shares are approximate.", "A shell's centre is the mean energy of the middle 80% of its filled states, over all its element's atoms, and its marks are the means around their 10% and 90% points. Its count includes its share of the bonds, so a formally empty shell has one too.", "Energies are from the Fermi level, and states are counted down to −12 eV, or −17 for Sn 5s and Sn 5p. A shell may have gaps between its marks, so its centre is a mean and needn't be a level. Weight in a distant band can pull a mark far out, and the centre too.", "Densities of states are of both spins, and are converged to about 5%, except beside narrow peaks and in dips. Those at the Fermi level are averaged over about 0.1 eV, so beside a steep edge they take in its tail.", "The rest of the states lies in shells that aren't named, such as most elements' outer s, or in no orbital, as between the atoms. Most metals' empty p shells aren't projected on, so their neighbours' counts and shares take in part of that weight.", "The empty d shell of Sr is projected on for the shares, and not for the counts.", "The d shell of Sr is wide enough to take in part of the neighbours' states, so its weight at the Fermi level can be too high.", "These states are calculated without spin–orbit coupling, which would split Sn 5p."], "values": {"filled_shells": {"Cu 3d": {"electrons_per_atom": 9.8, "centre_eV": -2.87, "lower_mark_eV": -3.3, "upper_mark_eV": -2.2}, "Sn 5s": {"electrons_per_atom": 1.6, "centre_eV": -7.28, "lower_mark_eV": -9.0, "upper_mark_eV": -3.3}, "Sn 5p": {"electrons_per_atom": 3.5, "centre_eV": -2.01, "lower_mark_eV": -4.9, "upper_mark_eV": -0.4}}, "states_at_the_fermi_level_per_eV_per_atom": 0.46, "mean_states_per_eV_per_atom_in_ranges_from_the_fermi_level": {"−1.5 to 0 eV": 0.6, "−0.3 to 0 eV": 0.52, "0 to 0.3 eV": 0.39, "0 to 1.5 eV": 0.3}, "shares_at_the_fermi_level_percent": {"Sn 5p": 50, "Sr 4d": 34, "Cu 3d": 7, "Sn 5s": 2, "the rest": 7}, "states_at_the_fermi_level_per_eV_per_atom_of_its_element": {"Sr 4d": 0.47, "Cu 3d": 0.14, "Sn 5s": 0.019, "Sn 5p": 0.52}}, "structure": {"cell": {"a": 12.432, "b": 4.548, "c": 9.276, "beta": 98.25}, "sites": [["Sr", "2a", 0, 0, 0], ["Sr", "4i", 0.3387, 0, 0.3409], ["Cu", "4i", 0.3936, 0, 0.7162], ["Sn", "4i", 0.0601, 0, 0.3792], ["Sn", "4i", 0.2823, 0, 0.9243]], "relaxed_in": "r²SCAN", "starting_structure": "a calculated one from the Alexandria database"}, "ground_state": {"method": "r²SCAN", "program": "our DFT code", "energy_above_hull_meV_per_atom": 21, "magnetic_order": "none"}, "notes_on_the_results": {"notes": ["Within 1.5 eV of the Fermi level the density of states, per eV and atom and averaged over about 0.1 eV, is highest (0.70) at −1.05 eV. Within 1.5 eV of the Fermi level it is lowest (0.14) at +0.65 eV."]}, "run_times": {"this_property": ["Our DFT code, r²SCAN single point with density of states, 2 runs (9 atoms, 256 k-points, 1,792-point k-mesh for the density of states): 49 to 51 s each on 16 vCPUs (AMD EPYC).", "Of these, the runs added for the analysis of the shells (methods run: r²SCAN) used 13 vCPU-minutes.", "Of these, the runs added for the analysis of the Fermi level (methods run: r²SCAN) used 14 vCPU-minutes.", "A calculation may also rest on runs that weren't added for it."]}}